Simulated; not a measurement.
{"formula": "LaZn12", "space_group": "I4/mmm", "property": "plasma frequency and Fermi velocity", "method": {"name": "r²SCAN", "program": "The DFT code and BoltzTraP2 26.3.1", "known_error": "In our tests on 28 metals, its plasma frequencies missed the measured ones by 13% in the median and were mostly too high, most of all in the magnets Fe and FeSn, at 1.7 and 2.6 times the measured."}, "notes": ["BoltzTraP2 interpolated the bands from 265 irreducible k-points. The sums over the Fermi surface are at 300 K, without spin–orbit coupling. The plasma frequency is Drude's, unscreened. All electrons are taken to have one mean free path λ, which isn't calculated. Correlations that make electrons heavier are left out."], "values": {"plasma_frequency_eV": 5.46, "rms_fermi_velocity_1e5_m_per_s": 9.49, "resistivity_times_mean_free_path_1e-16_ohm_m2": 16.7, "lowest_plasma_frequency_eV": 4.79, "highest_plasma_frequency_eV": 6.61, "resistivity_times_mean_free_path_along_best_axis_1e-16_ohm_m2": 11.6, "resistivity_times_mean_free_path_along_worst_axis_1e-16_ohm_m2": 21.3}, "structure": {"cell": {"a": 8.912, "c": 5.147}, "sites": [["La", "2a", 0, 0, 0], ["Zn", "8f", 0.25, 0.25, 0.25], ["Zn", "8i", 0.3571, 0, 0], ["Zn", "8j", 0.2736, 0.5, 0]], "relaxed_in": "r²SCAN", "starting_structure": "a calculated one from the Alexandria database"}, "ground_state": {"method": "r²SCAN", "program": "dft", "energy_above_hull_meV_per_atom": 41, "magnetic_order": "none"}, "notes_on_the_results": {"notes": ["The plasma frequency is 4.79 eV in the ab plane and 6.61 along c, with a root mean square of 5.46. On their own k-mesh, these sums have 0.20 states per eV and atom at the Fermi level.", "The resistivity times λ is 21.3 × 10⁻¹⁶ Ω m² in the ab plane and 11.6 along c, with a harmonic mean of 16.7."]}, "run_times": {"this_property": ["r²SCAN single point with band energies (13 atoms, 256 k-points, bands at 46 k-points): 36 s on 4 vCPUs (Intel Xeon).", "r²SCAN single point with band energies, 4 runs (13 atoms, 256 k-points): from 13 s (bands at 120 k-points) to 33 s (bands at 320 k-points) on 16 vCPUs, summing to 83 s.", "BoltzTraP2, band interpolation and Boltzmann transport, 3 runs (13 atoms): from 7 s (4 bands, 46 irreducible k-points) to 10 s (5 bands, 120 irreducible k-points) on 4 vCPUs (Intel Xeon), summing to 25 s.", "Together these used 26 vCPU-minutes."]}}